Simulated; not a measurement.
{"formula": "K2UCl4F2", "space_group": "P-1", "property": "Bader charges", "method": {"name": "r²SCAN+U (U = 1 eV on uranium), with Bader's analysis of the density", "program": "our DFT code", "known_error": "In our tests on over 100 crystals, our DFT code's and VASP's mean charges of an element differed by 0.01 e in the median, and by about 0.3 e at most, in perchlorates, where our DFT code's match a calculation with all the electrons."}, "notes": ["A Bader charge is not an oxidation state: in a salt it's usually smaller, and in an alloy it also counts how the atoms share the space.", "Our own script averages the atoms' charges, and gives any maximum of the density on a bond between two like atoms of a non-metal or metalloid to those atoms.", "The values leave out spin–orbit coupling.", "The remaining notes are on the crystal's structure and ground state.", "The ground state's moments on uranium are the spins alone, without the orbital moments that spin–orbit coupling brings. The real moments on uranium, and their order, may be quite different, or they may vanish.", "An order of f orbitals can distort a crystal far more here than it really does.", "In our tests on UO₂, CeO₂ and CeF₃, the gap in r²SCAN+U was about 1 to 3 eV too narrow (against the measured gaps in Chen and Kaltsoyannis, J. Phys. Chem. C 126, 11426, 2022; Lukens et al., Chemical Science, 2023; and Itoh et al., Journal of Luminescence, 2009).", "With spin–orbit coupling a gap in r²SCAN+U is usually too narrow, so it needn't be nearer the real one than the gap without.", "r²SCAN+U can choose the wrong magnetic order, or give one to a crystal that really has none."], "caution": "The crystal's structure or ground state is in some doubt; see the notes after the results.", "values": {"mean_charges_e": {"K": 0.89, "U": 2.6, "Cl": -0.74, "F": -0.72}, "mean_basin_volumes_Å3": {"K": 22.1, "U": 18.6, "Cl": 33.5, "F": 17.5}}, "structure": {"cell": {"a": 5.447, "b": 6.809, "c": 6.862, "alpha": 67.24, "beta": 81.73, "gamma": 82.93}, "sites": [["K", "2i", 0.3231, 0.321, 0.3428], ["U", "1a", 0, 0, 0], ["Cl", "2i", 0.203, 0.8322, 0.3714], ["Cl", "2i", 0.2209, 0.367, 0.8647], ["F", "2i", 0.2927, 0.8775, 0.8377]], "relaxed_in": "r²SCAN+U (U = 1 eV on uranium)", "starting_structure": "a calculated one from the Alexandria database"}, "ground_state": {"method": "r²SCAN+U", "program": "our DFT code", "energy_above_hull_meV_per_atom": 28, "magnetic_order": "ferromagnetic", "kind_of_order_is_decided_in_this_method": false}, "notes_on_the_results": {"notes": ["The remaining notes are on the crystal's structure and ground state.", "The crystal's relaxation began in space group C2/m with 9 atoms in the primitive cell, and didn't keep that symmetry.", "The magnetic order is undecided, since the lowest states are too close to rank with confidence."]}, "run_times": {"this_property": ["Our DFT code, r²SCAN+U single point with Bader charges (9 atoms, 192 k-points, spin-polarised): 79 s on 16 vCPUs (Intel Xeon)."]}}